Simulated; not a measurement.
{"formula": "NiTiO3", "space_group": "R-3", "property": "relaxed structure and ground state", "method": {"name": "optB86b-vdW", "program": "VASP 6.6.1", "in_general": "The crystal is relaxed with density functional theory in VASP, a plane-wave PAW code, using optB86b-vdW, a nonlocal van der Waals functional, with spin. DFT starts from a learned potential's guess (PET-MAD or PET-OMat) where that lies near the starting structure, and from the starting structure too where the guess goes far. A few collinear magnetic orders are tried wherever a moment survives, and the relaxation keeps the starting symmetry unless such an order lowers it. All this is at 0 K, for perfectly ordered crystals, without zero-point energy, spin–orbit coupling or a Hubbard U. VASP gives the energies, forces and stresses, and our own optimiser moves the atoms and the cell, with the stress corrected for the finite cutoff.", "caveats": ["This functional's exchange is a GGA's, which makes a magnetic insulator's gap far too narrow, or closes it. In our test rev-vdW-DF2 gave NiCl₂ 1.0 eV, where HSE06 gave 4.2."]}, "notes": ["This functional's exchange is a GGA's, which makes a magnetic insulator's gap far too narrow, or closes it. In our test rev-vdW-DF2 gave NiCl₂ 1.0 eV, where HSE06 gave 4.2."], "structure": {"cell": {"a": 5.034, "c": 13.659}, "sites": [["Ni", "6c", 0, 0, 0.1511], ["Ti", "6c", 0, 0, 0.3561], ["O", "18f", 0.0121, 0.698, 0.2523]], "relaxed_in": "optB86b-vdW", "starting_structure": "a measured one from the Crystallography Open Database", "before_relaxation": {"space_group": "R-3", "cell": {"a": 5.032, "c": 13.792}, "sites": [["Ni", "6c", 0, 0, 0.1494], ["Ti", "6c", 0, 0, 0.3555], ["O", "18f", 0.0178, 0.7027, 0.2545]]}}, "values": {"volume_Å3_per_atom": 9.99, "density_g_per_cm3": 5.14, "formation_energy_eV_per_atom": -2.247, "band_gap_eV": 1.07, "least_direct_gap_eV": 1.19, "magnetic_order": "antiferromagnetic", "net_spin_moment_μB_per_formula_unit": 0.0, "largest_atomic_spin_moment_μB": 1.47}, "measured": ["Measured at an unlisted temperature: a = 5.032 Å and c = 13.792 Å (Liferovich and Mitchell, Physics and Chemistry of Minerals, 2005; COD 9007389). The relaxed volume is 0.9% smaller. In the measured cell, the relaxed fractional coordinates put every atom within 0.04 Å of its measured place."], "notes_on_the_results": {"notes": ["Relaxed NiTiO₃: space group R-3, 10 atoms in the primitive cell, 9.99 Å³ per atom, 5.14 g/cm³", "Neighbours: Ni has 6 O (3 at 2.03 and 3 at 2.08 Å) [NiO₆ octahedron, angles 81 to 100°]. Ti has 6 O (3 at 1.88 and 3 at 2.10 Å) [TiO₆ octahedron, uneven bonds, angles 79 to 103°]. O has 2 Ti at 1.88 and 2.10 Å and 2 Ni at 2.03 and 2.08 Å. The shortest Ni–Ti distance is 2.80 Å, Ni–Ni 2.94 Å and Ti–Ti 2.97 Å.", "Formation energy: −2.247 eV per atom, from ferromagnetic fcc Ni (space group Fm-3m), ω-Ti (space group P6/mmm; optB86b-vdW puts this form 11 meV per atom lower than hcp Ti) and O₂ molecules.", "Magnetism: antiferromagnetic, with no net moment. Spins are parallel out to 2.94 Å, and opposed in all of the Ni–Ni pairs at 4.13 Å and in none at 5.03 Å. The spins form alternating (001) layers, 4.6 Å apart. The moments within atomic spheres, whose radii are about 0.4 of each atom's shortest bond and so grow with it, are Ni ±1.47, Ti ±0.06, O ±0.09 μB.", "This is the lowest state found from nine collinear starts. On the structure relaxed from parallel spins, rougher runs with fewer k-points give the states these energies in meV per Ni, by the share of Ni–Ni pairs that are opposed: this order (none at 2.94 Å and all at 4.13 Å), −14.0; all at 2.94 Å and none at 4.13 Å, −10.4; all at 2.94 Å and all at 4.13 Å, −10.2; 2/3 at 2.94 Å and none at 4.13 Å, −10.1; parallel, 0. With the full k-points, and relaxed only where that promised a gain, this state lies 14.1 meV per Ni below parallel spins. This order promised next to none, so its structure is the one to which the parallel start relaxed. The list leaves out further states, from −7.1 up.", "Band gap (optB86b-vdW): 1.07 eV, indirect. The least direct gap is 1.19 eV. That is in the zone of the magnetic cell, which is twice as large as the crystal's primitive cell and folds its bands."]}, "run_times": {"this_calculation": ["VASP, optB86b-vdW single point, 8 runs (10 atoms): from 34 s (98 k-points, light settings) to 2.1 min (6×6×6 k-mesh, spin-polarised) on 16 vCPUs, summing to 10 min.", "VASP, optB86b-vdW single point, 7 runs (20 atoms, spin-polarised): from 2.0 min (49 k-points, light settings) to 4.2 min (64 k-points, light settings) on 32 vCPUs, summing to 19 min.", "The learned potential PET-OMat, finite-difference Hessian to precondition DFT's relaxation, 2 runs (10 atoms): 10 s each on 4 vCPUs (AMD EPYC).", "VASP, optB86b-vdW relaxation, 2 runs (10 atoms, spin-polarised): 3.0 min (4×4×4 k-mesh, 3 steps) and 7.3 min (98 k-points, 4 steps) on 16 vCPUs (Intel Xeon).", "VASP, optB86b-vdW single point with band energies (20 atoms, 108 k-points, bands at 56 k-points, spin-polarised): 19 min on 32 vCPUs (AMD EPYC).", "Together these used 26 vCPU-hours."]}}